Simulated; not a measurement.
{"formula": "YPS", "space_group": "Pnma", "property": "dielectric response", "method": {"name": "r²SCAN perturbation theory, at 0 K", "program": "dft", "known_error": "In our tests against measurements, in r²SCAN, electronic permittivities of main-group and closed-shell compounds were typically 4% too high (65 crystals), and static ones under 20 were 4% off (85, mostly measured at room temperature)."}, "notes": ["In our tests on crystals that have gaps under 1.5 eV and no Pb or Bi, the electronic permittivity was up to 40% off.", "The indices and the reflectance, at normal incidence, hold well below the gap and above the vibrations, and the polarisability is by Clausius and Mossotti's relation. A single permittivity is a mean over directions, and the single index and the reflectance follow from the mean electronic permittivity. The principal indices are listed lowest first, and the birefringence is their spread.", "Tensors have x along a and y in the plane of a and b, and a Born tensor is that of the atom at its site's listed position, with a row for each direction of the field. An element's sites are numbered in the structure's order.", "The listed frequencies are harmonic, at Γ and transverse, with each degenerate set given once. Stability away from Γ wasn't calculated."], "caution": "Some of these results are doubtful; see the notes after them.", "values": {"static_permittivity": 18.0, "electronic_permittivity": 10.7, "ionic_permittivity": 7.26, "refractive_index": 3.27, "principal_refractive_indices": [3.07, 3.241, 3.497], "birefringence": 0.426, "reflectance_below_the_gap": 0.283, "electronic_polarisability_Å3_per_formula_unit": 11.0, "static_permittivity_tensor": [[17.7, 0, 0], [0, 20.5, 0], [0, 0, 15.7]], "electronic_permittivity_tensor": [[10.5, 0, 0], [0, 12.2, 0], [0, 0, 9.43]], "born_charges_e": [{"site": "Y1", "mean": 3.68, "tensor": [[3.24, 0, 0.15], [0, 3.8, 0], [0.27, 0, 4.01]]}, {"site": "Y2", "mean": 3.61, "tensor": [[3.98, 0, 0.18], [0, 3.52, 0], [0.15, 0, 3.33]]}, {"site": "P", "mean": -1.09, "tensor": [[-0.93, -0.19, -0.12], [-0.57, -0.92, 0], [-0.18, 0.1, -1.41]]}, {"site": "S1", "mean": -2.64, "tensor": [[-2.88, 0, 0.03], [0, -2.72, 0], [0.04, 0, -2.31]]}, {"site": "S2", "mean": -2.49, "tensor": [[-2.49, 0, 0.02], [0, -2.77, 0], [0.01, 0, -2.21]]}], "infrared_active_frequencies_cm-1": [68, 108, 108, 113, 114, 128, 131, 138, 153, 154, 159, 222, 225, 227, 241, 242, 250, 253, 258, 263, 270, 273, 301, 308, 393, 393], "permittivity_that_each_adds": [0.0, 1.15, 0.27, 0.0, 0.0, 0.27, 0.06, 0.0, 0.0, 0.07, 0.02, 1.81, 1.24, 0.0, 0.0, 0.14, 1.59, 0.0, 0.07, 0.34, 0.0, 0.2, 0.0, 0.03, 0.0, 0.0], "other_optical_frequencies_cm-1": [54, 55, 69, 94, 95, 111, 111, 115, 124, 138, 143, 143, 151, 152, 159, 176, 224, 224, 233, 234, 240, 242, 246, 250, 250, 251, 252, 261, 261, 265, 270, 275, 287, 288, 290, 303, 307, 363, 363, 399, 399, 420, 420], "highest_polar_longitudinal_frequency_cm-1": 393}, "structure": {"cell": {"a": 5.378, "b": 5.335, "c": 16.744}, "sites": [["Y", "4c", 0.0124, 0.25, 0.147], ["Y", "4c", 0.4855, 0.25, 0.8619], ["P", "8d", 0.2043, 0.5386, 0.9972], ["S", "4c", 0.0089, 0.25, 0.3162], ["S", "4c", 0.4867, 0.25, 0.6888]], "relaxed_in": "r²SCAN", "starting_structure": "a calculated one from the Materials Project"}, "ground_state": {"method": "r²SCAN", "program": "dft", "energy_above_hull_meV_per_atom": 0, "magnetic_order": "none"}, "notes_on_the_results": {"notes": ["The k-mesh may be coarse for the vibrations. It wasn't refined further, since a small error in their forces would change the static permittivity by under 4%.", "The least direct gap is only 0.55 eV in r²SCAN, whose gaps are usually too narrow, so the electronic permittivity and the figures that grow with it may be too large. In our tests r²SCAN's ε∞ was 7% above measurement in GaAs, but 29% in Cu₂O, whose band edge has d states.", "Of the 7.26 that the ions add to the mean permittivity, 1.81 comes from the vibration at 222 cm⁻¹ (kinetic energy 38% Y, 33% S and 29% P), 1.59 from that at 250 cm⁻¹ (73% S and 26% Y) and 1.24 from that at 225 cm⁻¹ (76% S and 24% Y). The lowest vibration that adds 0.1 or more is at 108 cm⁻¹ (85% P and 12% Y), and adds 1.15. The polar vibrations' mean frequency, weighted by what each adds and taken over inverse squares, is 173 cm⁻¹.", "The lowest optical vibration's kinetic energy is 73% Y and 26% S, and the highest one's 100% P.", "The structure's symmetry forbids piezoelectricity.", "The remaining notes are on the crystal's structure and ground state.", "At its size, the gap in r²SCAN is typically 20 to 40% too narrow, by our tests, and can be under half the real one."]}, "run_times": {"this_property": ["r²SCAN DFPT Γ-point phonons, permittivity and Born charges with their ground state (24 atoms, 100 k-points, 243-point k-mesh for the density and further k-points of its own for the field's response): 6.1 min on 16 vCPUs (AMD EPYC)."]}}